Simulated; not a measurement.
{"formula": "CuRhO2", "space_group": "R-3m", "property": "point defect", "of": {"defect": "interstitial Rh"}, "method": {"name": "DD-RSH-CAM supercell at one k-point, with the atoms held where r²SCAN left them after a search in PBEsol, and corrected for its size", "program": "VASP 6.6.1, with our DFT code for the band gap and the permittivities, and pydefect 0.10.1 for the correction"}, "notes": ["Charges from +3 to −1 were calculated, in a supercell of 72 atoms whose images lie 9.6 Å apart. There, at one mean-value k-point, away from Γ, VASP relaxed 21 defect structures with PBEsol, and then, with r²SCAN, the best at each charge that the defect held. A relaxation stops, often at its first step in the second functional, once it is predicted to gain under 4 meV more in the first or 8 meV in the second, and that gain is counted. One that runs out of steps may have up to 50 meV left. The size correction (after Kumagai and Oba) uses a static permittivity of 9.2 to 12.3 by axis.", "The remaining notes are on the crystal's structure and ground state.", "r²SCAN puts Cu's and Ag's filled d levels too high, so such a compound's gap is typically 0.8 to 1.5 eV too narrow, and can close."], "caution": "Some of these results are doubtful; see the notes after them.", "structure": {"cell": {"a": 3.085, "c": 17.024}, "sites": [["Cu", "3a", 0, 0, 0], ["Rh", "3b", 0, 0, 0.5], ["O", "6c", 0, 0, 0.1072]], "relaxed_in": "r²SCAN", "starting_structure": "a measured one from the Crystallography Open Database"}, "values": {"host_band_gap_eV": 2.59, "stable_charges": null, "transition_levels": [{"charges": "+2/0", "above_valence_band_eV": null, "below_conduction_band_eV": null}]}, "ground_state": {"method": "r²SCAN", "program": "our DFT code", "energy_above_hull_meV_per_atom": 0, "magnetic_order": "none"}, "notes_on_the_results": {"notes": ["VASP then ran DD-RSH-CAM on four of the defect's structures and on the perfect cell, with the atoms held. Those are the states that were stable in r²SCAN or might become so, with any other spin that lay lowest in PBEsol but that neither of the two could hold, and the hybrid hasn't tested any other charge. The valence-band top is the perfect cell's highest level, moved by r²SCAN's step from its k-point to the true top, and the gap of 2.6 eV is DD-RSH-CAM's by our DFT code. DD-RSH-CAM's share of exact exchange falls from 100% at short range to 10% at long range, which is the inverse of the crystal's electronic permittivity, and is half way between at 0.3 Å. Where a band edge is made of d levels whose shell isn't full, DD-RSH-CAM's gap can be far too wide: by 1 to 3 eV in the monoxides from MnO to NiO (Liu et al., 2020, J. Phys.: Condens. Matter 32, 015502). In our tests it is 0.7 eV too wide in TiO₂, whose shell is empty, and in LiCoO₂, whose cobalt has no moment, it is 6.5 eV where HSE06 gives 4.2. In our tests DD-RSH-CAM gives Cu₂O its measured gap, but makes those of CuCl, CuBr and CuI 0.5 to 0.8 eV too wide.", "At a charge of +1 it was run only without spin, between two states that have spin. So a lower state there may have been missed, and the level that skips it isn't settled.", "As the Fermi level rises through the gap, the defect's charge seems to go from +2 to 0. (+2/0) isn't settled, and came out 1.29 eV above the valence-band top and 1.30 eV below the conduction-band bottom. It takes more than one electron at once (negative U), and there the charge +1 lies 0.38 eV higher. No negative state was found to be stable in the gap.", "Counting from the valence-band top, the study from r²SCAN's energies, in HSE06's gap of 2.3 eV, has (+2/+1) at 0.49 eV; (+1/0) at 1.11 eV. That puts (+2/+1) 1.76 eV and (+1/0) 1.14 eV below HSE06's conduction-band bottom.", "At a charge of +2, with one unpaired electron and 64% of the atoms' spin on one Rh and four Cu, it has 2 O at 1.95 Å, and one Cu atom has moved 2.0 Å away from it. At a charge of 0, with one unpaired electron and 74% of the atoms' spin on one Rh and two Cu, it has 2 O at 1.94 to 1.97 Å, and one Cu atom has moved 2.2 Å away from it.", "Where Rh has a partly filled d or f shell, its levels are less sure, since its structures and spins come from semilocal functionals, and a hybrid too can misplace such a shell. At a charge of +2 the host's own atoms have taken moments in the hybrid, which the runs without spin lack. That can make it far too stable, so these levels and energies can't be trusted.", "Each charge's spin was chosen at a k-point that splits degenerate levels, and in PBEsol unless another came close there, so a higher one may be the true one. Only its likeliest places were calculated, so a lower one may have been missed. At a charge of +2 and 0 it has pushed one Cu so far that it may have taken that atom's site, and left that atom as the interstitial. The two may then cost less apart. Only the nearest neighbours are listed, so longer bonds may be left out.", "In r²SCAN another spin lay about as low at a charge of +2 and +1. The hybrid may not have been run with that spin, so such a charge may be more stable than it seems here."], "on_the_method": {"known_error": "This sort of defect wasn't checked systematically, but donors' levels deeper than 0.1 eV were 0.4 eV from measured ones on average, and anion vacancies' 0.2 eV."}}, "run_times": {"this_property": ["Our DFT code, r²SCAN DFPT permittivity and Born charges with their ground state (4 atoms, 500 k-points, further k-points of its own for the field's response): 18 s on 4 vCPUs (AMD EPYC).", "Our DFT code, RPA@r²SCAN dielectric matrix at one q-point with its ground state (4 atoms, 16 k-points, 420 empty bands, 150 eV screening cutoff): 4 s on 4 vCPUs (AMD EPYC).", "Our DFT code, DD-RSH-CAM single point (4 atoms, 432 k-points): 26 s on 16 vCPUs (AMD EPYC).", "Our DFT code, DD-RSH-CAM's screened stand-in single point with band energies (4 atoms, 432 k-points, bands at 4 k-points): 42 s on 16 vCPUs (AMD EPYC).", "Our DFT code, r²SCAN single point (4 atoms, 256 k-points): 4 s on 4 vCPUs (AMD EPYC).", "Our DFT code, HSE06 single point with band energies (4 atoms, 432 k-points, bands at 4 k-points): 44 s on 16 vCPUs (AMD EPYC).", "Our DFT code, r²SCAN single point with band energies (4 atoms, 400 k-points, bands at 4 k-points): 6 s on 4 vCPUs (AMD EPYC).", "Our DFT code, r²SCAN DFPT Γ-point phonons, permittivity and Born charges with their ground state (4 atoms, 500 k-points, further k-points of its own for the field's response): 29 s on 4 vCPUs (Intel Xeon Platinum 8488C).", "pydefect, finite-size charge corrections, 27 runs: 2 to 3 s each on 4 vCPUs (AMD EPYC), summing to 64 s.", "Its runs, timed or not, include those on the perfect crystal, and the semilocal search for the defect's structures."]}}